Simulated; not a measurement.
{"formula": "HfFe6Al6", "space_group": "Immm", "property": "electric field gradients and quadrupole couplings", "method": {"name": "r²SCAN", "program": "dft", "known_error": "In our tests on 74 crystals, none a known magnet or with a U, 83 quadrupole couplings lay typically 10% from the measured ones, but small ones can be far off, and in four salts with nearly degenerate d orbitals Fe's Mössbauer splittings were mostly 1.6 to 3 times too large."}, "notes": ["The gradients are for atoms at rest. Vzz is the tensor's principal value of largest size. A coupling is the size of eQVzz/h, for the isotope's tabulated quadrupole moment Q (Stone, IAEA, INDC(NDS)-0833, 2021). A site's number counts its element's sites in the structure's order.", "Spin–orbit coupling is left out, which can move the gradients at and beside Hf. In our tests it moved some heavy elements' by next to nothing, and Bi's in Bi₂Se₃ by over half.", "The gradients are those of the magnetic state, whose order, uneven filling of the orbitals or slight distortion can give a site a gradient or an asymmetry that the structure's symmetry forbids. Where it makes a site's atoms differ, the largest is given. An NQR line leaves out the hyperfine field of that order, which would split it.", "The remaining notes are on the crystal's structure and ground state.", "r²SCAN can give a metal moments that are too large, or that the real one lacks, and can choose the wrong order."], "caution": "Some of these results are doubtful; see the notes after them.", "values": {"sites": {"Hf": {"Vzz_1e21_V_per_m2": -6.27, "asymmetry": 0.37, "isotope": "177Hf", "quadrupole_coupling_size_MHz": 511, "highest_NQR_line_MHz": 108}, "Fe1": {"Vzz_1e21_V_per_m2": -6.11, "asymmetry": 0.27}, "Fe2": {"Vzz_1e21_V_per_m2": -5.8, "asymmetry": 0.16}, "Al1": {"Vzz_1e21_V_per_m2": 1.65, "asymmetry": 0.37, "Vzz_axis": "along b (along its bonds to Al and Hf)", "isotope": "27Al", "quadrupole_coupling_size_MHz": 5.85, "highest_NQR_line_MHz": 1.71}, "Al2": {"Vzz_1e21_V_per_m2": -3.48, "asymmetry": 0.76, "Vzz_axis": "along b", "isotope": "27Al", "quadrupole_coupling_size_MHz": 12.3, "highest_NQR_line_MHz": 3.4}, "Al3": {"Vzz_1e21_V_per_m2": -3.59, "asymmetry": 0.71, "Vzz_axis": "along b", "isotope": "27Al", "quadrupole_coupling_size_MHz": 12.7, "highest_NQR_line_MHz": 3.53}}}, "structure": {"cell": {"a": 4.912, "b": 8.469, "c": 8.497}, "sites": [["Hf", "2a", 0, 0, 0], ["Fe", "4h", 0, 0.2611, 0.5], ["Fe", "8k", 0.25, 0.25, 0.25], ["Al", "4g", 0, 0.3353, 0], ["Al", "4i", 0, 0, 0.3439], ["Al", "4j", 0.5, 0, 0.1857]], "relaxed_in": "r²SCAN", "starting_structure": "a calculated one from the Materials Project"}, "ground_state": {"method": "r²SCAN", "program": "dft", "energy_above_hull_meV_per_atom": 0, "magnetic_order": "ferromagnetic"}, "notes_on_the_results": {"notes": ["By Löwdin's projections, Al1's p orbital along the axis of Vzz holds 0.77 electrons, and the two across it 0.84 each on average; Al2's p orbital along the axis of Vzz holds 0.98 electrons, and the two across it 0.73 each on average; Al3's p orbital along the axis of Vzz holds 0.98 electrons, and the two across it 0.77 each on average. These counts move charge from anions to cations, so they compare only between sites with like neighbours, and to about 0.03 electron. In our tests such counts followed large changes of a gradient, but not always those of about 10%.", "At Hf, Fe1 and Fe2, a coarser mesh of k-points may change the gradient by up to a quarter, or by 0.04 × 10²¹ V/m² where it is small."]}, "run_times": {"this_property": ["r²SCAN single point with electric field gradients, 2 runs (13 atoms, spin-polarised): 34 s (500 k-points) and 73 s (1,215 k-points) on 16 vCPUs (AMD EPYC).", "r²SCAN single point (13 atoms, 576 k-points, spin-polarised): 48 s on 16 vCPUs (AMD EPYC).", "Together these used 41 vCPU-minutes."]}}